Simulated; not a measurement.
{"formula": "SrMoO4", "space_group": "I4_1/a", "property": "the gap and the moments in a hybrid functional", "method": {"name": "a hybrid functional, starting from the crystal as relaxed in r²SCAN", "program": "dft", "settings": {"hybrid": "B3LYP"}, "run_in": "B3LYP", "as_run": ["The DFT code calculated the crystal as relaxed in r²SCAN, with no atom moved, in B3LYP, which has 20% exact exchange at every range, with parameters fitted to molecules."], "in_general": "Bands and any moments are made self-consistent in the hybrid from the ground state's magnetic order, with atoms held and without spin–orbit coupling. The less a crystal screens, the more exact exchange it needs. In our tests against 125 nonmagnetic solids' measured gaps, HSE06 was mostly nearer where PBE0 gave under 5 eV, which averaged 0.5 too wide. PBE0 was nearer above. Beyond 6.5 eV both fell short. The DFT code gives the levels and the moments, and our own scripts find the band edges among them."}, "notes": ["The DFT code calculated the crystal as relaxed in r²SCAN, with no atom moved, in B3LYP, which has 20% exact exchange at every range, with parameters fitted to molecules."], "values": {"band_gap_by_B3LYP_in_eV": 5.56}, "structure": {"origin_choice": 2, "cell": {"a": 5.411, "c": 11.987}, "sites": [["Sr", "4a", 0, 0.25, 0.125], ["Mo", "4b", 0, 0.25, 0.625], ["O", "16f", 0.138, 0.0137, 0.7065]], "relaxed_in": "r²SCAN", "starting_structure": "a measured one from the Crystallography Open Database"}, "notes_on_the_results": {"notes": ["Band gap (B3LYP): 5.56 eV, direct, at Γ. r²SCAN's own gap is 4.16 eV, and direct."]}, "run_times": {"this_calculation": ["B3LYP single point with band energies (12 atoms, 32 k-points, bands at 3 k-points): 22 s on 16 vCPUs (Intel Xeon)."]}}